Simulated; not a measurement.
{"formula": "MnSc2ZrS6", "space_group": "R3", "property": "a calculation that gave no result", "of": {"calculation": "a switching path"}, "method": {"name": "a switching path, for the crystal as relaxed in r²SCAN", "program": "The DFT code for the ground state"}, "notes": ["The remaining notes are on the crystal's structure and ground state.", "r²SCAN can choose the wrong magnetic order, or give one to a crystal that really has none."], "caution": "The crystal's structure or ground state is in some doubt; see the notes after the results.", "structure": {"cell": {"a": 6.429, "c": 17.606}, "sites": [["Mn", "3a", 0, 0, 0], ["Sc", "3a", 0, 0, 0.1949], ["Sc", "3a", 0, 0, 0.6965], ["Zr", "3a", 0, 0, 0.5048], ["S", "9b", -0.0028, 0.3084, 0.6009], ["S", "9b", 0.006, 0.6918, 0.1]], "relaxed_in": "r²SCAN", "starting_structure": "a calculated one from the Alexandria database"}, "ground_state": {"method": "r²SCAN", "program": "dft", "energy_above_hull_meV_per_atom": 56, "magnetic_order": "antiferromagnetic"}, "notes_on_the_results": {"notes": ["The polarisation would be the change from a reference, a non-polar structure halfway to the reversed crystal, and each near one that DFT was given couldn't be relaxed, or changed too far as it relaxed. The search went on to far references, which take a large shear, or a shift of over 1.2 Å for some atom or 0.56 Å as a root mean square. A far one, in space group C2/m, lies 263 meV per atom above the crystal. It gives no polarisation, since it came out with no gap, or one under 0.15 eV, which in a magnet may be a failing of the calculation. A far one, in space group P-1, lies 348 meV per atom above the crystal. It gives no polarisation, since it came out with no gap, or one under 0.15 eV, which in a magnet may be a failing of the calculation. Of six far references that were found, DFT was given only the two that a learned potential, PET-OMat, chose after relaxing each itself. No value here is the potential's.", "The remaining notes are on the crystal's structure and ground state.", "Without a U, the gap in r²SCAN of a compound with moments on an open d shell can be several times too narrow."]}, "run_times": {"this_calculation": ["r²SCAN relaxation, 5 runs (20 atoms, spin-polarised): from 34 s (24 k-points, 11 steps) to 1.7 min (108 k-points, 3 steps) on 16 vCPUs (Intel Xeon), summing to 6.1 min.", "r²SCAN single point, 3 runs (20 atoms, spin-polarised): from 28 s (108 k-points) to 85 s (224 k-points) on 16 vCPUs, summing to 2.6 min.", "The learned potential PET-OMat, screening of polarisation-switching paths (20 atoms, 6 paths): 29 s on 4 vCPUs (Intel Xeon).", "Together these used 2.4 vCPU-hours."]}}